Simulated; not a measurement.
{"title": "HF breaking the last Ge–Si back bond of (*Si)GeH(OH)₂, on Si(111), with one H on each top Si atom", "sort": "cleavage of the last back bond", "process": "chemical etching, by neutral molecules or atoms in a vacuum, with no ions, light or solvent", "equation": "(*Si)GeH(OH)₂ + HF(g) → *SiH + GeHF(OH)₂(g)", "notation": "A star marks an atom that is bound to the rest of the solid, a dot a dangling bond, and (g) one molecule or atom in the gas.", "surface": "Si(111), with one H on each top Si atom. In place of one H, a further Ge atom with H, OH and OH was bound to the surface.", "molecules": ["HF, hydrogen fluoride"], "series": [{"series": "A molecule breaks one of a surface atom's bonds (the proton's relay: none; the surface: Si(111), with one H on each top Si atom; the site: 1; the bond: to *Si (a back bond); the atom's end groups: H(OH)₂; the atom's bonds to the solid: 1; the added atom: Ge)", "what_changes": "the etchant", "here": "HF"}, {"series": "A molecule breaks one of a surface atom's bonds (the etchant: HF; the surface: Si(111), with one H on each top Si atom; the site: 1; the bond: to *Si (a back bond); the atom's end groups: H(OH)₂; the atom's bonds to the solid: 1; the added atom: Ge)", "what_changes": "the proton's relay", "here": "none"}, {"series": "A molecule breaks one of a surface atom's bonds (the etchant: HF; the proton's relay: none; the surface: Si(111), with one H on each top Si atom; the site: 1; the bond: to *Si (a back bond); the atom's bonds to the solid: 1; the added atom: Ge)", "what_changes": "the atom's end groups", "here": "H(OH)₂"}], "method": {"slab": "The slab was cut from the bulk crystal, with 3 bilayers and an H-capped back. The lowest bilayer and its H are held. For this record DFT relaxed all but the 27 held atoms of the slab's 77 (GeSi₅₄H₂₀O₂), in a periodic cell of 11.53 by 11.53 Å at 120° (1.15 nm²) that is 27.5 Å high.", "dft": "Plane-wave PAW DFT, with a cutoff of 570 eV (around which the plane waves fade out), a 2×2 mesh of k-points shifted from Γ by 0.5 and 0.5 of a step, Gaussian smearing of 0.01 eV and a dipole correction. Each gas is one molecule in a box, at the same cutoff. Structures were converged on r²SCAN+rVV10's own forces, to 0.03 eV/Å unless a doubt says otherwise, by our optimiser, in which a learned potential only chooses the next point. Each energy is then a single point with a search for lower electronic states, magnetic ones included. The values in HSE06-D3(BJ), rev-vdW-DF2, RPBE and ωB97M-V are such single points on r²SCAN+rVV10's structures, and not those methods' own minima or saddles. RPBE has no dispersion term, so can put a state that dispersion binds, as it does a large adsorbed molecule, far too high.", "search": "Paths were searched with the potential PET-MAD (PET-MAD-S 1.6, learned from r²SCAN without spin), with D3(BJ) added. From 1 choice of reacting atoms it relaxed 112 poses with the bonds half made, tried to climb from 16 of them to saddles, and drove the bonds from 10 other starts, and found 21 paths, repeats included. 4 of the lowest paths were then tried in DFT. The record gives one that runs downhill from the gas if there is one, and otherwise the lowest, preferring those without side reactions. Each saddle has a negative curvature in DFT, and was followed down on both sides. A lower path, or another reaction altogether, may exist. Any barrier between the gas and the path's start wasn't searched for in DFT. Beside those counts, a second search from 40 new starts, with another learned potential, offered DFT one further path. The lowest product was also sought by a second search, from new starts.", "clusters": "A value “on a cluster” is the slab's in ωB97M-V, plus the named method's less ωB97M-V's on H13FGeO2Si4, which is cut from each structure around the reacting atoms, with H on its 9 cut bonds. A gas is its own cluster. Those runs are the DFT code's, all-electron and scalar-relativistic, with the functionals in x2c-TZVPPall with added diffuse functions, and with no counterpoise correction. CCSD(T) is on restricted Hartree–Fock orbitals, with a frozen core and frozen natural orbitals, in x2c-TZVPPall, and MP2 adds the step to x2c-QZVPPall with diffuse functions, without extrapolating. Whatever the cluster leaves out, such as most of a molecule's binding by dispersion, stays the hybrid's. As a test of the cut, the change from r²SCAN+rVV10 to ωB97M-V in the barrier differs by 0.01 eV between cluster and slab, or 0% of that value.", "zero_point_terms": "They are harmonic, from the vibrations of 12 atoms at and around the reacting bonds, with all the others held.", "warnings": "The optimiser's points go through the program's interface for dynamics, which can warn of a trajectory's energy whenever the search jumps to an unrelated structure. A real change of electronic state at a given structure shows against its single point, and is then listed as a doubt."}, "known_errors": ["Where 17 saddles from the same search were set against experiments, mostly for small molecules on silicon and metals, r²SCAN+rVV10's energy from the gas was off by 0.38 eV on average (70% of their mean size), and too low in 16. Against seven measured activation energies of eliminations from silanes, halodisilanes and germanes in the gas, r²SCAN+rVV10 with zero-point terms was off by 0.18 eV on average (8%), and missed our mark on the changes between like reactions (0.28 eV off, or about 100% of their mean size). On those molecules ωB97M-V (7%) and CCSD(T) (5%) met our marks. The highest step of one atom's removal didn't predict the measured activation energies of eight whole etches of Si and SiO₂, and missed our mark. Three of those, all by halogens or their atoms, had a stage for which no path to a stable product was found, and the other five were off by 0.8 eV on average (about 80%).", "In a random 44 steps with a whole barrier, a harder search from another seed moved that by a mean 0.04 eV (3%), and lowered no highest saddle by over 0.05 eV, but in two it found only a barrier 0.3 or 0.5 eV (5 or 48%) higher. Of eight with a partial or stray path, it lowered one by 1.05 eV (75% of those barriers' mean). Of 11 with no barrier, it gave a saddle in one. ", "Energies are electronic ones, extrapolated to no smearing, with no zero-point, thermal or entropy terms and no spin–orbit coupling. They hold for this slab and coverage, and the slab's size wasn't varied for this case."], "reacting_bonds": {"mechanism_searched": "The reacting Ge atom gains F, and the Si atom from which it parts gains H.", "site_and_mechanism": "directly", "bonds_to_form": ["Ge72–F78", "Si46–H79"], "bonds_to_break": ["F78–H79", "Ge72–Si46"]}, "outcome": "One saddle was found on the path.", "values": [{"quantity": "barrier", "definition": "The energy of the saddle less that of the adsorbed complex. The path itself starts 0.37 eV above the latter, and no barrier between those two was calculated.", "eV": {"r²SCAN+rVV10": 1.89, "CCSD(T) on a cluster": 2.22, "HSE06-D3(BJ)": 2.09, "rev-vdW-DF2": 1.83, "RPBE": 1.92, "ωB97M-V": 2.11}, "agreement": "The slab's 4 methods with dispersion span 0.28 eV, or 15% of r²SCAN+rVV10's value.", "zero_point_term_to_add_eV": {"r²SCAN+rVV10": -0.15}}, {"quantity": "saddle's energy from the gas", "definition": "The energy of the saddle less that of the reactants apart. It's negative where the saddle lies below the gas's level.", "eV": {"r²SCAN+rVV10": 1.31, "CCSD(T) on a cluster": 1.76, "HSE06-D3(BJ)": 1.58, "rev-vdW-DF2": 1.32, "RPBE": 1.67, "ωB97M-V": 1.62}, "agreement": "The slab's 4 methods with dispersion agree on the sign, and span 0.31 eV, or 24% of r²SCAN+rVV10's value. RPBE, without dispersion, has the same sign as r²SCAN+rVV10.", "zero_point_term_to_add_eV": {"r²SCAN+rVV10": -0.05}}, {"quantity": "reverse barrier", "definition": "The energy of the saddle less that of the path's end.", "eV": {"r²SCAN+rVV10": 1.84, "CCSD(T) on a cluster": 2.23, "HSE06-D3(BJ)": 1.89, "rev-vdW-DF2": 1.72, "RPBE": 2.04, "ωB97M-V": 2.13}, "agreement": "The slab's 4 methods with dispersion span 0.41 eV, or 22% of r²SCAN+rVV10's value.", "zero_point_term_to_add_eV": {"r²SCAN+rVV10": -0.06}}, {"quantity": "adsorption energy", "definition": "The energy of the adsorbed complex less that of the reactants apart. It's negative where the gas binds, before it reacts. Only places near the reacting sites were searched.", "eV": {"r²SCAN+rVV10": -0.57, "CCSD(T) on a cluster": -0.45, "HSE06-D3(BJ)": -0.51, "rev-vdW-DF2": -0.51, "RPBE": -0.25, "ωB97M-V": -0.49}, "agreement": "The slab's 4 methods with dispersion agree on the sign, and span 0.08 eV, or 14% of r²SCAN+rVV10's value. RPBE, without dispersion, has the same sign as r²SCAN+rVV10.", "zero_point_term_to_add_eV": {"r²SCAN+rVV10": 0.1}}, {"quantity": "reaction energy", "definition": "The energy of the products apart less that of the reactants apart. It's negative where the step releases energy. The surface after was relaxed from this path's end, and may not be in its lowest form.", "eV": {"r²SCAN+rVV10": -0.28, "CCSD(T) on a cluster": -0.21, "HSE06-D3(BJ)": -0.02, "rev-vdW-DF2": -0.17, "RPBE": -0.53, "ωB97M-V": -0.24}, "agreement": "The slab's 4 methods with dispersion agree on the sign, and span 0.26 eV, or 93% of r²SCAN+rVV10's value. RPBE, without dispersion, has the same sign as r²SCAN+rVV10.", "zero_point_term_to_add_eV": {"r²SCAN+rVV10": 0.0}}, {"quantity": "reaction energy before anything leaves", "definition": "The energy of the path's end less that of the reactants apart.", "eV": {"r²SCAN+rVV10": -0.53, "CCSD(T) on a cluster": -0.46, "HSE06-D3(BJ)": -0.31, "rev-vdW-DF2": -0.39, "RPBE": -0.37, "ωB97M-V": -0.51}, "agreement": "The slab's 4 methods with dispersion agree on the sign, and span 0.22 eV, or 42% of r²SCAN+rVV10's value. RPBE, without dispersion, has the same sign as r²SCAN+rVV10.", "zero_point_term_to_add_eV": {"r²SCAN+rVV10": 0.0}}, {"quantity": "desorption energy of what leaves", "definition": "The energy of the products apart less that of the path's end. It includes the surface's relaxation afterwards, and no barrier to it was searched for.", "eV": {"r²SCAN+rVV10": 0.25, "CCSD(T) on a cluster": 0.26, "HSE06-D3(BJ)": 0.3, "rev-vdW-DF2": 0.22, "RPBE": -0.16, "ωB97M-V": 0.26}, "agreement": "The slab's 4 methods with dispersion agree on the sign, and span 0.08 eV, or 32% of r²SCAN+rVV10's value. RPBE, without dispersion, has the opposite sign to r²SCAN+rVV10.", "zero_point_term_to_add_eV": {"r²SCAN+rVV10": -0.01}}], "rate_constants": {"about": "log₁₀ of rates in s⁻¹ over one saddle at one site, by harmonic transition-state theory. Each takes its method's energies, and r²SCAN+rVV10's quantum vibrations of the atoms that the zero-point terms cover, with those under 50 cm⁻¹ raised to that. The spread is that of the methods with dispersion. It isn't the whole error, since tunnelling, other paths, anharmonic motion and the other atoms' entropy are left out. None is given where a barrier is too low for the theory, or from a molecule that the method binds by under 3kT. They haven't been checked against measurements, and aren't rates of growth or etching.", "tables": [{"of": "From the gas over the saddle. It's for a free site and an ideal gas at 1 Torr, and holds while adsorbed molecules mostly desorb again. None is given where they would mostly fill the site.", "rates": [{"celsius": 25, "log10_per_second": {"r²SCAN+rVV10": -18.6, "CCSD(T) on a cluster": -26.2, "HSE06-D3(BJ)": -23.0, "rev-vdW-DF2": -18.7, "RPBE": -24.5, "ωB97M-V": -23.8}, "spread_in_decades": 7.6}, {"celsius": 250, "log10_per_second": {"r²SCAN+rVV10": -9.6, "CCSD(T) on a cluster": -13.9, "HSE06-D3(BJ)": -12.1, "rev-vdW-DF2": -9.7, "RPBE": -13.0, "ωB97M-V": -12.5}, "spread_in_decades": 4.3}, {"celsius": 600, "log10_per_second": {"r²SCAN+rVV10": -4.7, "CCSD(T) on a cluster": -7.3, "HSE06-D3(BJ)": -6.2, "rev-vdW-DF2": -4.7, "RPBE": -6.7, "ωB97M-V": -6.5}, "spread_in_decades": 2.6}]}, {"of": "From the adsorbed complex over the saddle. The molecule can desorb instead, so this doesn't rank gases by how readily they react.", "rates": [{"celsius": 25, "log10_per_second": {"r²SCAN+rVV10": -17.0, "CCSD(T) on a cluster": -22.6, "HSE06-D3(BJ)": -20.4, "rev-vdW-DF2": -16.0, "RPBE": -17.6, "ωB97M-V": -20.7}, "spread_in_decades": 6.6}, {"celsius": 250, "log10_per_second": {"r²SCAN+rVV10": -4.3, "CCSD(T) on a cluster": -7.5, "HSE06-D3(BJ)": -6.2, "rev-vdW-DF2": -3.7, "RPBE": -4.6, "ωB97M-V": -6.4}, "spread_in_decades": 3.8}, {"celsius": 600, "log10_per_second": {"r²SCAN+rVV10": 2.6, "CCSD(T) on a cluster": 0.6, "HSE06-D3(BJ)": 1.4, "rev-vdW-DF2": 2.9, "RPBE": null, "ωB97M-V": 1.3}, "spread_in_decades": 2.3}]}, {"of": "Backwards from the path's end over the saddle. The molecule can desorb instead, so this doesn't rank gases by how readily they react.", "rates": [{"celsius": 25, "log10_per_second": {"r²SCAN+rVV10": -18.6, "CCSD(T) on a cluster": -25.1, "HSE06-D3(BJ)": -19.5, "rev-vdW-DF2": -16.5, "RPBE": null, "ωB97M-V": -23.4}, "spread_in_decades": 8.6}, {"celsius": 250, "log10_per_second": {"r²SCAN+rVV10": -5.7, "CCSD(T) on a cluster": -9.4, "HSE06-D3(BJ)": -6.2, "rev-vdW-DF2": -4.5, "RPBE": null, "ωB97M-V": -8.4}, "spread_in_decades": 4.9}, {"celsius": 600, "log10_per_second": {"r²SCAN+rVV10": 1.2, "CCSD(T) on a cluster": -1.0, "HSE06-D3(BJ)": 0.9, "rev-vdW-DF2": null, "RPBE": null, "ωB97M-V": -0.4}}]}]}, "notes": ["A separate search over sites and conformers found no product of this equation alone that lies more than 0.05 eV below this path's."], "states": {"about": "All of these are r²SCAN+rVV10's, unless a key names another method. An atom's number is its place in the cell, and a bonded neighbour is any atom within about 1.3 times the sum of the covalent radii, which at a saddle can be a mere contact. Energies count from the surface before the step, with any arriving gas far away. An imaginary wavenumber is from DFT's curvature along a direction that the optimiser's model gave, so its size is a lower limit. Stiff vibrations are the harmonic ones above 1300 cm⁻¹, of the atoms around the reacting bonds alone. Bader's charges are left out where their basins were doubtful, and on a slab with covalent bonds between like atoms, where their signs can mislead. Löwdin's are on another scale, and are too positive by the electrons that their orbitals miss, as their mean shows. A slab's gap and edges are those of the whole thin slab at its k-points, surface states and underside included, so they aren't the material's own. Those points omit Γ, so they can overstate even the slab's gap, and serve only to compare states. Where a molecule has no bound empty level, its LUMO is a state of its box. The dipole is the whole cell's, and is positive where its positive end is on top.", "in_order": [{"state": "the surface before the step", "is": "a minimum", "lengths_Å": {"Ge72–Si46": 2.38}, "stiff_vibrations_per_cm": [2109, 3782, 3820], "bonded_neighbours_Å": {"Si46": "Si43 2.34, Si45 2.35, Si37 2.35, Ge72 2.38", "Ge72": "H73 1.53, O76 1.78, O74 1.79, Si46 2.38"}, "loewdin_charges_e": {"Si46": 0.0, "Ge72": 0.99, "mean of all atoms": 0.04}, "gap_eV": {"r²SCAN+rVV10": 1.42, "HSE06-D3(BJ)": 1.85}, "band_edges_from_the_vacuum_eV": {"r²SCAN+rVV10": {"highest_filled": -5.1, "lowest_empty": -3.67}, "HSE06-D3(BJ)": {"highest_filled": -5.35, "lowest_empty": -3.5}}, "dipole_e_Å": -0.03}, {"state": "the arriving gas", "is": "a molecule of HF", "lengths_Å": {"F78–H79": 0.92}, "stiff_vibrations_per_cm": [4095], "bonded_neighbours_Å": {"F78": "H79 0.92", "H79": "F78 0.92"}, "loewdin_charges_e": {"F78": -0.46, "H79": 0.53, "mean of all atoms": 0.04}, "homo_lumo_gap_eV": {"r²SCAN+rVV10": 9.73, "HSE06-D3(BJ)": 10.74}}, {"state": "the adsorbed complex", "is": "a minimum off the path, the lowest that was found with the gas whole, which may lie at another site", "energy_eV": -0.57, "lengths_Å": {"F78–H79": 0.96, "H79–O74": 1.57, "F78–H77": 2.0}, "stiff_vibrations_per_cm": [2116, 3167, 3695, 3783], "bonded_neighbours_Å": {"O74": "H75 0.96, Ge72 1.82", "H77": "O76 0.97", "F78": "H79 0.96", "H79": "F78 0.96"}, "loewdin_charges_e": {"O74": -0.71, "H77": 0.41, "F78": -0.49, "H79": 0.46, "mean of all atoms": 0.04}, "gap_eV": {"r²SCAN+rVV10": 1.42, "HSE06-D3(BJ)": 1.85}, "dipole_e_Å": -0.38}, {"state": "the path's start", "is": "a minimum", "energy_eV": -0.2, "lengths_Å": {"Ge72–F78": 3.47, "Si46–H79": 4.34, "F78–H79": 0.94, "Ge72–Si46": 2.39}}, {"state": "the saddle", "is": "a saddle", "energy_eV": 1.31, "lengths_Å": {"Ge72–F78": 2.1, "Si46–H79": 1.72, "F78–H79": 1.33, "Ge72–Si46": 2.78}, "angles_deg": {"H79–F78–Ge72": 60, "Si46–Ge72–F78": 76, "F78–H79–Si46": 176, "Ge72–Si46–H79": 40}, "imaginary_wavenumber_per_cm": 918, "stiff_vibrations_per_cm": [2187, 3747, 3811], "bonded_neighbours_Å": {"Si46": "H79 1.72, Si37 2.35, Si43 2.35, Si45 2.36, Ge72 2.78", "Ge72": "H73 1.51, H79 1.84, O74 1.76, O76 1.78, F78 2.10, Si46 2.78", "F78": "Ge72 2.10", "H79": "Si46 1.72, Ge72 1.84"}, "loewdin_charges_e": {"Si46": 0.04, "Ge72": 1.27, "F78": -0.53, "H79": 0.18, "mean of all atoms": 0.04}, "gap_eV": {"r²SCAN+rVV10": 1.43, "HSE06-D3(BJ)": 1.85}, "dipole_e_Å": -0.12}, {"state": "the path's end", "is": "a minimum", "energy_eV": -0.53, "lengths_Å": {"Ge72–F78": 1.74, "Si46–H79": 1.49, "F78–H79": 2.64, "Ge72–Si46": 4.85}, "stiff_vibrations_per_cm": [2179, 2257, 3808, 3812], "bonded_neighbours_Å": {"Si46": "H79 1.49, Si43 2.34, Si45 2.35, Si37 2.35", "Ge72": "H73 1.51, F78 1.74, O76 1.75, O74 1.75", "F78": "Ge72 1.74", "H79": "Si46 1.49"}, "loewdin_charges_e": {"Si46": 0.16, "Ge72": 1.5, "F78": -0.51, "H79": -0.03, "mean of all atoms": 0.04}, "gap_eV": {"r²SCAN+rVV10": 1.42, "HSE06-D3(BJ)": 1.85}, "dipole_e_Å": -0.12}, {"state": "the surface after the step", "is": "a minimum", "lengths_Å": {"Si46–H79": 1.5}, "stiff_vibrations_per_cm": [2145], "bonded_neighbours_Å": {"Si46": "H79 1.50, Si37 2.35, Si45 2.35, Si43 2.35", "H79": "Si46 1.50"}, "loewdin_charges_e": {"Si46": 0.15, "H79": -0.05, "mean of all atoms": 0.04}, "gap_eV": {"r²SCAN+rVV10": 1.42, "HSE06-D3(BJ)": 1.85}, "band_edges_from_the_vacuum_eV": {"r²SCAN+rVV10": {"highest_filled": -5.04, "lowest_empty": -3.62}, "HSE06-D3(BJ)": {"highest_filled": -5.27, "lowest_empty": -3.43}}, "dipole_e_Å": 0.0}, {"state": "the leaving gas", "is": "a molecule of GeH₃O₂F", "lengths_Å": {"Ge72–F78": 1.73}, "stiff_vibrations_per_cm": [2228, 3830, 3836], "bonded_neighbours_Å": {"Ge72": "H73 1.51, F78 1.73, O74 1.75, O76 1.76", "F78": "Ge72 1.73"}, "loewdin_charges_e": {"Ge72": 1.53, "F78": -0.51, "mean of all atoms": 0.05}, "homo_lumo_gap_eV": {"r²SCAN+rVV10": 7.3, "HSE06-D3(BJ)": 8.17}}]}, "structures": {"about": "Positions in Å of the reacting groups and the atoms that hold them, with the vacuum along +z. The minima and saddles are r²SCAN+rVV10's. The slab is periodic in its plane, so two bonded atoms may be printed a cell apart.", "the path's start": "Si37 5.77 5.55 13.78; Si43 1.92 5.55 13.76; Si45 3.86 2.22 13.78; Si46 3.83 4.44 14.52; Ge72 3.80 4.44 16.91; H73 2.52 3.92 17.56; O74 5.23 3.56 17.49; H75 4.99 2.68 17.78; O76 4.01 6.11 17.50; H77 4.94 6.29 17.67; F78 3.67 1.08 17.75; H79 3.03 1.02 17.08", "the saddle": "Si37 5.78 5.55 13.81; Si43 1.91 5.56 13.81; Si45 3.85 2.20 13.74; Si46 3.84 4.43 14.52; Ge72 3.71 4.87 17.26; H73 2.32 4.69 17.81; O74 5.18 4.78 18.22; H75 5.40 3.86 18.38; O76 3.80 6.60 16.83; H77 4.70 6.93 16.94; F78 3.88 2.78 17.08; H79 3.89 3.54 15.99", "the path's end": "Si37 5.75 5.55 13.78; Si43 1.92 5.55 13.76; Si45 3.85 2.22 13.79; Si46 3.83 4.44 14.55; Ge72 6.46 4.15 18.61; H73 5.82 3.93 19.96; O74 8.13 3.60 18.65; H75 8.53 3.58 17.78; O76 6.25 5.82 18.15; H77 6.60 6.02 17.27; F78 5.67 3.20 17.39; H79 3.80 4.47 16.04"}, "run_times": ["relaxations with the learned potential PET-MAD and D3(BJ) (77 atoms): 64 s on 8 vCPUs (AMD EPYC).", "r²SCAN+rVV10 relaxation, with the learned potential PET-MAD choosing the steps, 13 runs (72 to 79 atoms): 24 to 95 s each on 16 vCPUs (AMD EPYC, Intel Xeon).", "r²SCAN+rVV10 single point, with a search for lower electronic states, 16 runs (72 to 79 atoms): 41 to 118 s each on 16 vCPUs (AMD EPYC, Intel Xeon).", "search for the step's paths with the learned potential PET-MAD and D3(BJ) (79 atoms): 1,435 s on 16 vCPUs (Intel Xeon).", "starts for a second search with the learned potential PET-MAD and D3(BJ) (79 atoms): 156 s on 8 vCPUs (Intel Xeon).", "searches for saddles and their ends with a learned potential, and not DFT (79 atoms): 65 s on one shared H100.", "single points on a second search's paths with the learned potential PET-MAD and D3(BJ) (79 atoms): 61 s on 4 vCPUs (Intel Xeon).", "r²SCAN+rVV10 relaxation of a molecule in the DFT code, with the learned potential PET-MAD choosing the steps, 3 runs (2 to 7 atoms): 11 to 65 s each on 8 vCPUs (AMD EPYC, Intel Xeon).", "r²SCAN+rVV10 single point of a molecule in the DFT code, with a search for lower electronic states, 3 runs (2 to 7 atoms): 17 to 38 s each on 8 vCPUs (AMD EPYC, Intel Xeon).", "r²SCAN+rVV10 search for saddles and their ends in the DFT code, with the learned potential PET-MAD choosing the steps (79 atoms): 795 s on 16 vCPUs (AMD EPYC).", "search for the lowest product with the learned potential PET-MAD and D3(BJ) (79 atoms): 111 s on 16 vCPUs (AMD EPYC).", "first guesses at the step's saddles with the learned potential PET-MAD and D3(BJ) (79 atoms): 255 s on 16 vCPUs (AMD EPYC).", "relaxations with a learned potential, and not DFT (72 atoms): 13 s on one shared H100.", "checks of the proposed structures with the learned potential PET-MAD and D3(BJ) (79 atoms): 26 s on 8 vCPUs (Intel Xeon).", "rev-vdW-DF2 single point of a molecule in the DFT code, with a search for lower electronic states, 2 runs (2 to 7 atoms): 9 to 14 s each on 8 vCPUs (AMD EPYC).", "RPBE single point of a molecule in the DFT code, with a search for lower electronic states, 2 runs (2 to 7 atoms): 6 to 17 s each on 8 vCPUs (AMD EPYC).", "HSE06-D3(BJ) single point of a molecule in the DFT code, with a search for lower electronic states, 2 runs (2 to 7 atoms): 12 to 43 s each on 8 vCPUs (AMD EPYC, Intel Xeon).", "ωB97M-V single point of a molecule in the DFT code, with a search for lower electronic states, 2 runs (2 to 7 atoms): 30 to 58 s each on 8 vCPUs (AMD EPYC).", "rev-vdW-DF2 single point, with a search for lower electronic states (77 atoms): 50 s on 16 vCPUs (AMD EPYC).", "RPBE single point, with a search for lower electronic states (77 atoms): 44 s on 16 vCPUs (Intel Xeon).", "HSE06-D3(BJ) single point, with a search for lower electronic states (77 atoms): 14 s on one H200.", "ωB97M-V single point, with a search for lower electronic states (77 atoms): 38 s on one H200.", "rev-vdW-DF2 single points on 4 structures in the DFT code, with a search for lower electronic states (79 atoms): 138 s on 16 vCPUs (AMD EPYC).", "RPBE single points on 4 structures in the DFT code, with a search for lower electronic states (79 atoms): 122 s on 16 vCPUs (AMD EPYC).", "HSE06-D3(BJ) single points on 4 structures in the DFT code, with a search for lower electronic states (79 atoms): 52 s on one H200.", "ωB97M-V single points on 4 structures in the DFT code, with a search for lower electronic states (79 atoms): 165 s on one H200.", "r²SCAN+rVV10 force constants by finite differences in the DFT code, 5 runs (72 to 79 atoms): 187 to 612 s each on 16 vCPUs (AMD EPYC).", "r²SCAN+rVV10 force constants by finite differences in the DFT code, 2 runs (2 to 7 atoms): 25 to 133 s each on 8 vCPUs (AMD EPYC).", "single points of a molecule or a capped cluster in HSE06-D3(BJ), ωB97M-V, r²SCAN+rVV10, in a triple-zeta basis, in the DFT code, 7 runs (2 to 21 atoms): 3 to 29 s each on 8 vCPUs (AMD EPYC, Intel Xeon).", "CCSD(T) of a molecule or a capped cluster in a triple-zeta basis, with MP2 in a quadruple-zeta one, in the DFT code, 4 runs (19 to 21 atoms): 92 to 181 s each on 16 vCPUs (AMD EPYC, Intel Xeon).", "CCSD(T) of a molecule or a capped cluster in a triple-zeta basis, with MP2 in a quadruple-zeta one, in the DFT code, 3 runs (2 to 14 atoms): 4 to 50 s each on 8 vCPUs (AMD EPYC)."]}